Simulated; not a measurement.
{"formula": "Ni3Pd", "space_group": "Pm-3m", "property": "optical response and colour of a metal", "method": {"name": "r²SCAN", "program": "dft", "known_error": "In our tests on 21 metals, its reflectance near 633 nm missed the measured one by 4 percentage points in the median, but by 19 to 28 in copper, TiN and AuAl₂, and in an earlier test by 38 in VN."}, "notes": ["The spectrum is that of independent particles, without local fields or spin–orbit coupling. The free electrons' damping isn't calculated, but taken as 0.1 eV. The transitions between bands are smeared by 0.1 eV, and their lifetimes, which would smooth peaks and dips, are left out.", "A reflectance is a flat surface's at normal incidence, and the colour is that of its mirror reflection in daylight. They and ε are means over polarisations. The film is free-standing and has that mean ε, and the sunlight is AM1.5G. The sphere is far smaller than the wavelength, and a value for a range is a mean over photon energy.", "These are the figures of the magnetic order that is given, and can change much with that order. The plasma energy and colour can be far off if the moments are false.", "The lowest plasmon is taken as the first energy at which ε₁ rises through zero with an ε₂ under 2, or under 5 if that zero is sharp.", "The remaining notes are on the crystal's structure and ground state.", "r²SCAN can give a metal moments that are too large, or that the real one lacks, and can choose the wrong order."], "structure": {"cell": {"a": 3.608}, "sites": [["Ni", "3c", 0, 0.5, 0.5], ["Pd", "1a", 0, 0, 0]], "relaxed_in": "r²SCAN", "starting_structure": "a calculated one from the Alexandria database"}, "values": {"unscreened_plasma_energy_of_free_electrons_eV": 7.15, "lowest_plasmon_eV": null, "interband_onset_eV": null, "reflectance_percent": {"450 nm": 70, "550 nm": 72, "633 nm": 73, "650 nm": 73}, "permittivity_at_633_nm": {"ε1": -18, "ε2": 22}, "interband_ε2": {"0.5 eV": 42, "0.75 eV": 33, "1 eV": 31, "1.25 eV": 35, "1.5 eV": 31, "2 eV": 21, "3 eV": 8.2, "5 eV": 4.7}, "plasmonic_quality_−ε1/ε2_at_633_nm": 0.8, "colour_CIELAB": {"L*": 88, "a*": 0, "b*": 2, "C*": 2}, "sunlight_absorbed_by_an_opaque_piece_percent": 25, "daylight_through_a_10_nm_film_percent": 20, "absorption_of_a_small_sphere_in_water_um2_per_um3": {"400 to 700 nm": 14, "700 to 1350 nm": 3.2}, "mean_interband_ε2_from_800_to_2500_nm": 34}, "ground_state": {"method": "r²SCAN", "program": "dft", "energy_above_hull_meV_per_atom": 44, "magnetic_order": "ferromagnetic"}, "notes_on_the_results": {"notes": ["The mean ε₁ first rises through zero at 8.03 eV, but with an ε₂ of 2.3 that is too damped to count as a plasmon. With such a loss a zero counts only if its width is under a fifth of its energy, and this one's width is 3.27 eV. The mean ε has no plasmon up to 24 eV.", "The mean ε₂ of the transitions between bands is already over 1 at 0.3 eV, the lowest energy that is looked at, so no onset is given.", "The absorption of a small sphere of it in water has no strong, clear peak between 0.5 and 5 eV, but rises to 109 μm² per μm³ by 5 eV. The sphere's plasmon needs ε₁ near −3.5 and a small ε₂."]}, "run_times": {"this_property": ["r²SCAN single point with independent-particle optics (4 atoms, 4,394 k-points, 36 empty bands, spin-polarised): 5.4 min on 4 vCPUs (AMD EPYC)."]}}